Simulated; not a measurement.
{"formula": "Rb2CeSc2S6", "space_group": "C2/m", "property": "effective masses", "method": {"name": "r²SCAN+rVV10 without spin–orbit coupling or phonons, as the bare bands' conductivity masses, averaged over each edge's carriers at 300 K", "program": "The DFT code and BoltzTraP2 26.3.1"}, "notes": ["A carrier's mass is the harmonic mean over directions.", "The distance to the next band is the least at one k-point, among the states within 0.1 eV of the edge.", "A density-of-states mass gives the effective density of states at 300 K, and can lie under the conductivity mass where a band isn't parabolic.", "Values are capped at 50 mₑ. A heavier mass is only rough, and the interpolation's noise can make it far too light.", "Coordinates of k are in the reciprocal axes of the conventional cell.", "The remaining notes are on the crystal's structure and ground state.", "r²SCAN leaves the 4f electron of trivalent Ce at the Fermi level, which can make an insulator a metal. A partly filled 4f shell has several states in r²SCAN, and a calculation can end in one that is up to 0.1 eV per atom above the lowest.", "The gap in r²SCAN+rVV10 is typically 20 to 30% too narrow, by our tests."], "caution": "Some of these results are doubtful; see the notes after them.", "values": {"electron_mass_mₑ": "over 50", "electron_masses_by_direction_mₑ": {"along a": "over 50", "along b": "over 50", "normal to the ab plane": "over 50"}, "electron_density_of_states_mass_mₑ": 35, "effective_density_of_conduction_states_at_300_K_per_cm3": 5.2e+21, "conduction_bottom_at": "zone-boundary point k = (0.5, 0.5, −0.5)", "distance_to_the_next_conduction_band_eV": 0.15, "hole_mass_mₑ": 1.3, "hole_masses_by_direction_mₑ": {"along a": 0.77, "along b": 1.1, "normal to the ab plane": "over 50"}, "hole_density_of_states_mass_mₑ": 2.7, "effective_density_of_valence_states_at_300_K_per_cm3": 1.1e+20, "valence_top_at": "Γ", "distance_to_the_next_valence_band_eV": 0.0}, "structure": {"cell": {"a": 6.66, "b": 11.619, "c": 8.043, "beta": 105.92}, "sites": [["Rb", "4g", 0, 0.1653, 0], ["Ce", "2c", 0, 0, 0.5], ["Sc", "4h", 0, 0.3332, 0.5], ["S", "4i", 0.2857, 0, 0.3156], ["S", "8j", 0.2328, 0.173, 0.6835]], "relaxed_in": "r²SCAN+rVV10", "starting_structure": "a calculated one from the Alexandria database"}, "ground_state": {"method": "r²SCAN+rVV10", "program": "dft", "energy_above_hull_meV_per_atom": 19, "magnetic_order": "none"}, "notes_on_the_results": {"notes": ["The conduction band comes within 0.02 eV of its bottom at Γ too.", "Electrons, whose edge lies at the zone-boundary point k = (0.5, 0.5, −0.5): 890 mₑ along a, 960 along b and 10000 normal to the ab plane, with a harmonic mean of 1300. Their band comes within 0.02 eV of that edge at Γ, where the gap counts as direct. Their density-of-states mass, with all bands and valleys, is 35.2 mₑ. At the edge's own wavevector, the next band lies 0.16 eV higher. Among the states within 0.1 eV of the edge, that vertical distance falls to about 0.15 eV.", "Holes, whose edge lies at Γ: 0.77 mₑ along a, 1.09 along b and 53 normal to the ab plane, with a harmonic mean of 1.34. Their density-of-states mass, with all bands and valleys, is 2.73 mₑ. At the edge's own wavevector, the next band lies 0.03 eV lower. Among the states within 0.1 eV of the edge, that vertical distance falls to zero.", "HSE06 puts the conduction bottom at zone-boundary point k = (0, 1, 0), so the electrons' masses may differ from these.", "The gap of these bands, 1.40 eV, is well under HSE06's with spin–orbit coupling, 2.36, so their edges may be other states than the real ones, or have other shapes.", "The conduction band may be cerium's 4f, which r²SCAN misplaces.", "The remaining notes are on the crystal's structure and ground state.", "Its Ce comes out tetravalent, with no moment, which is doubtful in a compound without N, O, F or Cl: in our tests Ce was trivalent in all 30 such compounds that had a gap and a measured structure, though most of their formulas ask for that. So the real crystal, if it exists, may have moments on Ce, and then a narrower gap or none, whatever the method's usual error."], "on_the_method": {"known_error": "We have no test on bands as narrow as its electrons', whose masses depend strongly on the functional, and whose real carriers often hop as small polarons."}}, "run_times": {"this_property": ["r²SCAN+rVV10 single point with band energies, 6 runs (11 atoms, 40 k-points): from 9 s (bands at 55 k-points) to 20 s (bands at 320 k-points) on 16 vCPUs (AMD EPYC), summing to 85 s.", "BoltzTraP2, band interpolation and Boltzmann transport (11 atoms, 11 bands, 776 irreducible k-points): 30 s on 4 vCPUs (Intel Xeon).", "Together these used 25 vCPU-minutes."]}}